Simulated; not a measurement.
{"formula": "CrRh4AuGa2", "space_group": "P4/mmm", "property": "magnetic ground state among collinear orders", "method": {"name": "r²SCAN", "program": "dft", "known_error": "On metals of V to Ni other than oxides and halides in our tests, it told rightly whether a magnet has a net moment or is an antiferromagnet in 82 of 96, made strong magnets' net moments 14% too large on average, and gave moments to 13 of 22 that have no magnetic order. Its competing phases and elements may have used any of our builds. Put on one zero, their energies agreed within 0.13 meV per atom in nine of ten, but about one magnetic run in fifty ended in another state."}, "notes": ["The moments are spins alone, and a site's is that within a sphere whose radius is about 0.4 of its atom's shortest bond.", "The values with spin–orbit coupling rest on a further run, with no atom moved and the spins started along c. All the others leave it out.", "r²SCAN puts the magnetic metals Cr, Fe and Co too low in energy beside many of their compounds, so one that has been made can seem unstable, most of all where that element is among its competing phases.", "Plain r²SCAN's moments in the antiferromagnetic metals that we tested were about right where the measured ones are large, but 1 to 2 μB too high where those are about 2 μB or less. Plain r²SCAN also gives moments, small or large, to many metals that have no magnetic order."], "caution": "Some of these results are doubtful; see the notes after them.", "structure": {"cell": {"a": 4.027, "c": 6.957}, "sites": [["Cr", "1a", 0, 0, 0], ["Rh", "4i", 0, 0.5, 0.2314], ["Au", "1d", 0.5, 0.5, 0.5], ["Ga", "1b", 0, 0, 0.5], ["Ga", "1c", 0.5, 0.5, 0]], "relaxed_in": "r²SCAN", "starting_structure": "a calculated one from the Open Quantum Materials Database"}, "values": {"magnetic_order": "antiferromagnetic", "kind_of_order_is_decided_in_this_method": true, "net_moment_μB_per_formula_unit": 0.0, "site_moments_μB": {"Cr": [2.47, -2.47], "Rh": [0.07, -0.07]}, "with_spin_orbit": {"sizes_of_spin_moments_μB": {"Cr": 2.46}}, "without_it_on_the_same_k_points": {"sizes_of_spin_moments_μB": {"Cr": 2.46}}, "list_of_orders": [{"order": "the ground state's order (spins opposed in none of the Cr–Cr pairs at 4.03 Å and all at 6.94 Å)", "energy_meV_per_magnetic_atom": -29}, {"order": "spins opposed in all of the Cr–Cr pairs at 4.03 Å and all at 6.94 Å", "energy_meV_per_magnetic_atom": -26}, {"order": "spins opposed in all of the Cr–Cr pairs at 4.03 Å and none at 6.94 Å", "energy_meV_per_magnetic_atom": -23}, {"order": "spins opposed in half of the Cr–Cr pairs at 4.03 Å and none at 6.94 Å", "energy_meV_per_magnetic_atom": -14.1}, {"order": "parallel spins", "energy_meV_per_magnetic_atom": 0}]}, "ground_state": {"method": "r²SCAN", "program": "dft", "energy_above_hull_meV_per_atom": 57}, "notes_on_the_results": {"notes": ["By their coarse meshes of k-points, the list's energies can be several meV off.", "Spins are parallel out to 5.69 Å, and opposed in all of the Cr–Cr pairs at 6.96 Å and in all at 8.04 Å. The spins form alternating (001) layers, 7.0 Å apart.", "This is the lowest state found from seven collinear starts. The list's distances and energies, per Cr, are from rougher runs with fewer k-points, on the structure relaxed from parallel spins. With the two compared states relaxed and with the full k-points, this state lies 31 meV per Cr below parallel spins. The list leaves out further states, from −10.9 up."]}}